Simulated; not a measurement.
{"formula": "Nd3Ir4Sn13", "space_group": "Pm-3n", "property": "orbital make-up of the electronic states", "method": {"name": "r²SCAN, with Löwdin's projections of the states", "program": "our DFT code", "known_error": "In our tests on 61 crystals, our DFT code and VASP agreed within 0.05 eV on a centre and 1 point on a share nine times in ten, but another choice of orbitals often changes a share by 10 to 60% of itself, and typically moves a centre by 0.1 eV, or by 0.3 for an early metal's d and 0.7 for a metal's p."}, "notes": ["Our DFT code projects the states on free atoms' orbitals, made orthogonal by Löwdin's method, and our own script averages over energy, so counts and shares are approximate.", "A shell's centre is the mean energy of the middle 80% of its filled states, over all its element's atoms, and its marks are the means around their 10% and 90% points. Its count includes its share of the bonds, so a formally empty shell has one too.", "Energies are from the Fermi level, and states are counted down to −12 eV, or −17 for Nd 5d, Sn 5s and Sn 5p. A shell may have gaps between its marks, so its centre is a mean and needn't be a level. Weight in a distant band can pull a mark far out, and the centre too.", "Densities of states are of both spins, and are converged to about 5%, except beside narrow peaks and in dips. Those at the Fermi level are averaged over about 0.1 eV, so beside a steep edge they take in its tail.", "The rest of the states lies in shells that aren't named, such as most elements' outer s, or in no orbital, as between the atoms. Most metals' empty p shells aren't projected on, so their neighbours' counts and shares take in part of that weight.", "The d shell of Nd is wide enough to take in part of the neighbours' states, so its weight in the filled states and at the Fermi level can be too high.", "These states are calculated without spin–orbit coupling, which would split Ir 5d and Sn 5p.", "The remaining notes are on the crystal's structure and ground state.", "Nd is calculated as trivalent, with its 4f electrons held in the core, so their moment and levels are left out. Its PAW file is pslibrary's, regenerated with an added f projector that was set by agreement with VASP.", "The ground state's values with spin–orbit coupling are our DFT code's without it, plus the changes that VASP finds in r²SCAN, since our DFT code can't add it with our PAW files that hold 4f electrons in the core."], "values": {"filled_shells": {"Nd 5d": {"electrons_per_atom": 2.3, "centre_eV": -2.91, "lower_mark_eV": -7.7, "upper_mark_eV": -0.6}, "Ir 5d": {"electrons_per_atom": 8.2, "centre_eV": -3.14, "lower_mark_eV": -5.1, "upper_mark_eV": -1.5}, "Sn 5s": {"electrons_per_atom": 1.5, "centre_eV": -7.48, "lower_mark_eV": -10.1, "upper_mark_eV": -2.7}, "Sn 5p": {"electrons_per_atom": 2.5, "centre_eV": -3.38, "lower_mark_eV": -7.8, "upper_mark_eV": -0.8}}, "states_at_the_fermi_level_per_eV_per_atom": 0.34, "mean_states_per_eV_per_atom_in_ranges_from_the_fermi_level": {"−1.5 to 0 eV": 0.46, "−0.3 to 0 eV": 0.39, "0 to 0.3 eV": 0.18, "0 to 1.5 eV": 0.41}, "shares_at_the_fermi_level_percent": {"Sn 5p": 53, "Nd 5d": 18, "Ir 5d": 13, "Sn 5s": 9, "the rest": 8}, "states_at_the_fermi_level_per_eV_per_atom_of_its_element": {"Nd 5d": 0.41, "Ir 5d": 0.22, "Sn 5s": 0.047, "Sn 5p": 0.28}}, "structure": {"cell": {"a": 9.763}, "sites": [["Nd", "6c", 0.25, 0, 0.5], ["Ir", "8e", 0.25, 0.25, 0.25], ["Sn", "2a", 0, 0, 0], ["Sn", "24k", 0, 0.1522, 0.3061]], "relaxed_in": "r²SCAN", "starting_structure": "a calculated one from the Materials Project"}, "ground_state": {"method": "r²SCAN", "program": "our DFT code", "energy_above_hull_meV_per_atom": 0, "magnetic_order_without_4f_moments": "none"}, "notes_on_the_results": {"notes": ["Within 1.5 eV of the Fermi level the density of states, per eV and atom and averaged over about 0.1 eV, is highest (0.79) at +1.40 eV. Within 1.5 eV of the Fermi level it is lowest (0.076) at +0.20 eV."]}, "run_times": {"this_property": ["Our DFT code, r²SCAN single point with density of states (40 atoms, 4×4×4 k-mesh, 7×7×7 k-mesh for the density of states): 2.2 min on 16 vCPUs (Intel Xeon)."]}}